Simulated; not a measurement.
{"material": "amorphous Ge₂₈Se₅₅Te₁₇", "nominal_atomic_percent": {"Ge": 28.0, "Se": 55.0, "Te": 17.0}, "how_its_cells_were_made": "A learned potential (a NEP) cooled 6 melts of about 100 atoms (starting temperature 1200 K) at 0.7 K/ps, under 0.3 GPa, and another, PET-MAD, annealed them. VASP, in r²SCAN+rVV10 without spin, then relaxed each glass's atoms and volume at 0 K. The melts were cooled under a load, which was chosen to bring six trial glasses near their measured densities. So fast a quench leaves more disorder than a real glass has, and the composition may really crystallise or unmix.", "cells": 6, "density": {"method": "The volume that VASP's r²SCAN+rVV10 gave after the learned potential's quench.", "known_error": "It was about 4% under the measured density in 32 chalcogenide glasses and films.", "g_per_cm3": 4.45}, "thermal_conductivity": {"method": "Calculated by the harmonic theory of Allen and Feldman, in r²SCAN+rVV10 without spin, by our plane-wave PAW DFT code. That relaxed each cell's atoms again at its volume, to 0.003 eV/Å, and found its force constants by perturbation theory, at 300 eV and Γ. They were interpolated to 4×4×4 wavevectors, with the long-ranged forces of the Born charges. Those forces are left out in cell 2, where the filled and empty levels at that k-point, which may be a defect's, lie within 0.5 eV, and the levels there are smeared by 0.05 eV. A mode's diffusivity sums its couplings to the others by the heat flux, and we gave that sum's delta function a Gaussian's standard deviation of 0.36 to 0.37 meV, which is four spacings of the lower half of the modes. The modes have Bose–Einstein statistics, and the structure is frozen at every temperature. Anharmonicity, the long free paths of sound waves, any electrons' heat and a film's interfaces are left out.", "known_error": "It usually reads low, and it failed its check on changes. For about 35 chalcogenide glasses and films at room temperature, it gave a median of about 0.75 of the measured value, and 0.6 to 1.15 for eight in ten. Most bulk selenides read about 0.7, as did Ge₂Sb₂Te₅, the best-measured film, while one laboratory's films and two Te-rich glasses mostly read high. It followed the changes among bulk Ge–Ga–Se glasses, but among like tellurides it did worse than assuming none. Other temperatures are unchecked, and many such glasses soften or crystallise below 600 K.", "numerical_tests": "In tests on about ten chalcogenide cells, another k-point moved the value at 300 K by up to 4%, and the recommended 500 eV by about 1% at most. Leaving out the Born charges' forces lowered it by 2 to 6%. VASP's force constants, with our own sum, gave 7% more in one cell. Twice the atoms moved GeSe₂'s by −1 ± 3%.", "at_300_k_w_per_m_k": 0.139, "its_standard_error_over_the_cells": 0.003, "by_cell_at_300_k_w_per_m_k": {"1": 0.136, "2": 0.128, "3": 0.143, "4": 0.135, "5": 0.138, "6": 0.152}, "thermal_diffusivity_at_300_k_mm2_per_s": 0.113, "by_temperature_w_per_m_k": {"100 K": 0.125, "150 K": 0.132, "200 K": 0.136, "250 K": 0.138, "300 K": 0.139, "400 K": 0.14, "500 K": 0.14, "600 K": 0.14}}, "minimum_thermal_conductivity": {"method": "Cahill and Pohl's formula, for comparison, with the speeds of sound from Voigt's averages of VASP's r²SCAN+rVV10 elastic constants. For those a learned potential proposed how the ions follow a strain.", "known_error": "It reads high. For about 35 chalcogenides, the value at 300 K was a median 1.3 times the measured one, and 1.1 to 2.1 for eight in ten. Such cells' Young's moduli average about 14% under the measured ones, so the speeds are probably a little low.", "longitudinal_and_transverse_speeds_km_per_s": [2.2, 1.18], "at_300_k_w_per_m_k": 0.25, "at_high_temperature_w_per_m_k": 0.25}, "thermodynamics": {"method": "Our harmonic sums over the same r²SCAN+rVV10 modes of our DFT code, at constant volume.", "known_error": "They weren't checked against measurements. They leave out anharmonicity, expansion, the glass transition and the configurational entropy.", "heat_capacity_j_per_g_k": {"100 K": 0.203, "150 K": 0.241, "200 K": 0.26, "250 K": 0.271, "300 K": 0.277, "400 K": 0.283, "500 K": 0.286, "600 K": 0.288}, "vibrational_entropy_at_300_k_j_per_k_and_mole_of_atoms": 41.7, "zero_point_energy_mev_per_atom": 26.6}, "vibrations": {"method": "Our sums over the same harmonic r²SCAN+rVV10 modes and Allen–Feldman diffusivities of our DFT code, with the cells pooled. A participation ratio is 1 where all atoms share a mode's energy equally.", "known_error": "They weren't checked against measurements. In four cells of various glasses, VASP's wavenumbers agreed within about 5 cm⁻¹ (root mean square). So small a cell describes the lowest band poorly, and overstates a localised mode's participation ratio.", "columns": ["per cent of the modes", "their mean diffusivity in mm²/s", "per cent of the conductivity at 300 K", "their mean participation ratio at Γ", "per cent of the infrared intensity at Γ, by the Born charges of cells 1, 3, 4, 5 and 6"], "by_wavenumber_per_cm": {"0 to 20": [2.9, 0.451, 12.2, 0.37, 0.2], "20 to 40": [8.8, 0.288, 23.7, 0.42, 1.0], "40 to 60": [11.1, 0.201, 20.7, 0.42, 1.7], "60 to 80": [11.9, 0.149, 16.5, 0.45, 2.5], "80 to 100": [10.5, 0.11, 10.7, 0.42, 2.9], "100 to 120": [7.5, 0.078, 5.4, 0.34, 3.3], "120 to 140": [4.1, 0.044, 1.6, 0.24, 1.7], "140 to 160": [2.6, 0.017, 0.4, 0.12, 2.1], "160 to 180": [3.7, 0.015, 0.5, 0.1, 3.2], "180 to 200": [5.0, 0.02, 0.9, 0.11, 5.1], "200 to 220": [4.6, 0.013, 0.5, 0.09, 5.7], "220 to 240": [4.8, 0.014, 0.6, 0.09, 12.8], "240 to 260": [5.8, 0.043, 2.1, 0.17, 26.4], "260 to 280": [6.3, 0.043, 2.2, 0.17, 15.7], "280 to 300": [5.6, 0.032, 1.4, 0.15, 8.8], "300 to 320": [4.2, 0.022, 0.7, 0.12, 6.5], "320 to 340": [0.5, 0.005, 0.0, 0.05, 0.4]}}, "dielectric_response": {"method": "Perturbation theory in r²SCAN+rVV10 by our DFT code, on one shifted k-point, with the ions' part from the harmonic modes at Γ. One soft mode can dominate that part in a cell, so these are medians over cells 1, 3, 4, 5 and 6.", "known_error": "These weren't checked against measurements, and defect levels in a quenched cell's gap can inflate them. In 99 chalcogenide cells the electronic constant was a median 6% above that of a method in VASP, and the static one 9%. In cells 4 and 6, the program warned that the k-points may be too few for this response.", "electronic_dielectric_constant": 7.63, "static_dielectric_constant": 12.0, "mean_born_charges_e": {"Ge": 2.38, "Se": -1.25, "Te": 0.05}}, "run_times": ["r²SCAN+rVV10 relaxation, perturbation theory with a field and Allen–Feldman sums in our DFT code, 5 runs (100 atoms): 968 to 2,807 s each on 16 vCPUs (AMD EPYC).", "r²SCAN+rVV10 relaxation, perturbation theory and Allen–Feldman sums in our DFT code (100 atoms): 1,214 s on 16 vCPUs (AMD EPYC)."]}